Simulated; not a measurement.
{"formula": "Pb4FeSb6S14", "space_group": "P2_1/c", "property": "the elastic constants, and the bulk, shear and Young's moduli, in a hybrid", "method": {"name": "small strains in a hybrid, starting from the crystal as relaxed in r²SCAN0", "program": "dft", "run_in": "r²SCAN0", "as_run": ["The DFT code strained the relaxed crystal in r²SCAN0. Its stresses aren't corrected for its coarse k-mesh, since we make no such correction for a magnetic insulator."], "by_quantity": ["bulk modulus: r²SCAN0, Hill's mean"], "in_general": "The crystal is strained slightly along each independent direction, in the hybrid that relaxed it and its own magnetic order. Each cell's atoms are relaxed on a coarse k-mesh, and r²SCAN's change of stress on a fine one corrects for that, except in a magnetic or correlated insulator, or where a strain nearly closes r²SCAN's gap. The moduli are Hill's means at 0 K. The DFT code relaxes the crystal and each strained cell's atoms, and gives the stresses. Our own scripts combine them and fit the constants."}, "notes": ["The DFT code strained the relaxed crystal in r²SCAN0. Its stresses aren't corrected for its coarse k-mesh, since we make no such correction for a magnetic insulator."], "structure": {"cell": {"a": 4.149, "b": 19.352, "c": 15.628, "beta": 92.25}, "sites": [["Pb", "4e", 0.04, 0.1415, 0.1799], ["Pb", "4e", 0.0762, 0.2458, 0.4195], ["Fe", "2a", 0, 0, 0], ["Sb", "4e", 0.3341, 0.6604, 0.8781], ["Sb", "4e", 0.3469, 0.5557, 0.1057], ["Sb", "4e", 0.3794, 0.0563, 0.8151], ["S", "4e", 0.0098, 0.6017, 0.5865], ["S", "4e", 0.0291, 0.0091, 0.2863], ["S", "4e", 0.054, 0.1075, 0.4978], ["S", "4e", 0.1037, 0.2031, 0.7137], ["S", "4e", 0.4027, 0.7314, 0.4562], ["S", "4e", 0.4329, 0.6616, 0.1877], ["S", "4e", 0.4665, 0.5456, 0.4038]], "relaxed_in": "r²SCAN0", "starting_structure": "a measured one from the Crystallography Open Database"}, "values": {"bulk_modulus_in_GPa": 27, "shear_modulus_in_GPa": 14, "Young's_modulus_in_GPa": 36}, "notes_on_the_results": {"notes": ["Elastic constants in GPa (atoms relaxed under strains of about 1%, x along a and y in the plane of a and b): C₁₁ = 35.4, C₁₂ = 15.5, C₁₃ = 26.0, C₂₂ = 45.5, C₂₃ = 18.0, C₃₃ = 50.5, C₄₄ = 20.8, C₅₅ = 20.8, C₆₆ = 10.5, C₁₅ = 6.8, C₂₅ = 2.2, C₃₅ = 0.0, C₄₆ = −0.4.", "A polycrystal, by Hill's mean: bulk modulus 26.8 GPa, shear modulus 13.9 GPa, Young's modulus 35.5 GPa, Poisson's ratio 0.28."]}, "run_times": {"this_calculation": ["r²SCAN0 relaxation in a fixed cell for the elastic constants, 9 runs (50 atoms, 4 k-points, spin-polarised): from 8.5 min (5 steps) to 18 min (8 steps) on 32 vCPUs (Intel Xeon), summing to 1.8 h."]}}